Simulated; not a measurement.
{"formula": "Rb3NaPu2Se6", "space_group": "C2/m", "property": "refractive index and optical absorption", "method": {"name": "r²SCAN+rVV10 by independent particles, moved to HSE06's gap, without excitons, local fields, phonons or spin–orbit coupling", "program": "dft", "known_error": "We have no test on magnets, and in our tests on 54 other crystals with direct gaps over 1.2 eV, it missed the refractive index measured below the gap by 3% on average."}, "notes": ["Spin–orbit coupling, which is left out, splits a partly filled f shell, and may change the gap and this spectrum markedly.", "The onsets share the error of HSE06's gap. We have no test on such magnets, and in our tests on four magnetic dioxides of actinides HSE06 missed the measured gap by 0.3 eV on average.", "The remaining notes are on the crystal's structure and ground state.", "A partly filled 5f shell has several states in r²SCAN, and a calculation can end in one that is up to 0.1 eV per atom above the lowest, with another gap and another ranking of the magnetic orders.", "r²SCAN puts the filled 5f levels of plutonium too high and the empty ones too low, so the real gap may be much wider than r²SCAN's.", "With spin–orbit coupling a gap in r²SCAN+rVV10 is usually too narrow, so it needn't be nearer the real one than the gap without.", "r²SCAN+rVV10 can choose the wrong magnetic order, or give one to a crystal that really has none."], "caution": "Some of these results are doubtful; see the notes after them.", "structure": {"cell": {"a": 7.403, "b": 12.819, "c": 8.189, "beta": 107.4}, "sites": [["Rb", "2a", 0, 0, 0], ["Rb", "4g", 0, 0.3441, 0], ["Na", "2d", 0, 0.5, 0.5], ["Pu", "4h", 0, 0.1678, 0.5], ["Se", "4i", 0.2091, 0, 0.6924], ["Se", "8j", 0.2448, 0.3213, 0.6994]], "relaxed_in": "r²SCAN+rVV10", "starting_structure": "a calculated one from the Alexandria database"}, "values": {"refractive_index_at_long_wavelengths": 2.4, "electronic_permittivity": 5.78, "refractive_index_at_589_nm": 2.84, "refractive_index_at_589_nm_by_polarisation": {"at 18° from c": 2.37, "at 20° from b": 2.96, "at 15° from a": 3.16}, "birefringence_at_long_wavelengths": 0.346, "birefringence_at_589_nm": 0.784, "abbe_number": null, "onset_of_direct_absorption_at_1_per_μm_eV": 1.55, "onset_above_band_gap_eV": 0.07, "onset_of_direct_absorption_at_10_per_μm_eV": 2.11, "direct_absorption_at_589_nm_per_μm": 9.4, "efficiency_of_an_ideal_solar_cell_0.5_μm_thick_by_direct_absorption_percent": 29.4}, "ground_state": {"method": "r²SCAN+rVV10", "program": "dft", "energy_above_hull_meV_per_atom": 0, "magnetic_order": "antiferromagnetic"}, "notes_on_the_results": {"notes": ["Every transition is moved up by 0.92 eV, which makes the least direct gap 1.53 eV, as in HSE06. The band gap in HSE06 is 1.49 eV, and without phonons nothing is absorbed between the two.", "The transition across r²SCAN+rVV10's least direct gap is forbidden or nearly so: its Kane energy 2|p|²/m is under 0.01 eV. The first transition at that point whose mean Kane energy is 1 eV or more lies 2.84 eV higher.", "Some polarisation reaches 1 per μm at 1.53 eV, and at 1.88 eV all of them do, a spread of 0.34 eV. The first polarisation lies at 35° from a and the last nearly perpendicular to the ab plane, 90° apart.", "Up to 9 eV, the mean ε₂, smoothed by 0.1 eV, has peaks of 3.7 at 2.3 eV, 5.0 at 4.7 eV and 4.6 at 5.9 eV.", "Light of 589 nm lies above the direct gap, so the index there is the real part of a complex one, which we haven't tested and which can change fast with the wavelength. The mean index doesn't rise from 656 nm to 486, where it is 2.86 and 2.40, so it has no Abbe number.", "Sunlight (AM1.5G) offers 29.5 mA/cm² above the band gap of 1.49 eV, of which a film 500 nm thick on a mirror, with no reflection at its front, absorbs 26.9. With only the radiative loss of a perfect absorber with that gap, a film's efficiency would be 29.4%. That is as uncertain as the absorption near the edge.", "The shift exceeds the gap that it corrects, so the strength of the absorption near the edge is uncertain. Where that absorption is strong, the index is uncertain too, even at long wavelengths. In a magnet one shift for all transitions is crude, and those within an ion's own shell, which colour many such crystals, are missing. Its magnetic order, with its orbitals, has less symmetry than the given structure, and so adds to any difference between polarisations. Domains, or warmth, would average that part out. With Pu, spin–orbit coupling could lower the edge by anything from almost nothing to about 1.2 eV, and no value from this spectrum is corrected for that. If p, d or f levels of Pu form a band edge, spin–orbit coupling mixes them, which can brighten a weak or forbidden transition, though not one that parity forbids, and can shrink the spread between polarisations. r²SCAN+rVV10 misplaces the f levels of Pu, so the transitions from or to them are unreliable.", "The remaining notes are on the crystal's structure and ground state.", "The ground state's moments on plutonium are the spins alone, without the orbital moments that spin–orbit coupling brings. The real moments on plutonium, and their order, may be quite different, or they may vanish.", "In its magnetic order, a distortion strains the crystal by up to 1.0% and shifts atoms by up to 0.01 Å, which is averaged out in the structure that is given.", "The ground state's band edges weren't searched for again with spin–orbit coupling, so its gap with that may be too wide."]}, "run_times": {"this_property": ["HSE06 single point with band energies, 2 runs (24 atoms, 12 k-points, bands at 7 k-points, spin-polarised): 48 to 92 min each on 32 vCPUs (Intel Xeon).", "PBEsol+U single point, 2 runs (24 atoms, 4 k-points, spin-polarised): 60 s to 12 min each on 4 vCPUs (Intel Xeon).", "PBEsol+U search for the lowest filling of the orbitals (24 atoms, 4 k-points, spin-polarised, light settings): 7.4 min on 16 vCPUs (Intel Xeon).", "r²SCAN+rVV10 single point with independent-particle optics, with its SCF unconverged (24 atoms, 64 k-points, 177 empty bands, spin-polarised): 12 min on 16 vCPUs (Intel Xeon).", "r²SCAN+rVV10 single point with independent-particle optics, 2 runs (24 atoms, 64 k-points, spin-polarised): 31 min (1 k-point for the optics, 87 empty bands) and 66 min (177 empty bands, k·p interpolation between the k-points) on 32 vCPUs (Intel Xeon).", "Together these used 132 vCPU-hours."]}}